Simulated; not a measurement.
{"formula": "Ba2SmReO6", "space_group": "Fm-3m", "property": "relaxed structure and formation energy", "method": {"name": "r²SCAN", "program": "our DFT code", "known_error": "On compounds of trivalent lanthanides with 4f in the core in our tests, it missed measured volumes by 1.5% and five formation enthalpies by 0.1 eV per atom on average. Its competing phases and elements may have used any of our builds. Put on one zero, their energies agreed within 0.13 meV per atom in nine of ten, but about one magnetic run in fifty ended in another state."}, "notes": ["A learned potential took the relaxation's first steps, and DFT finished it. No distortion of lower symmetry was looked for, except any that an order of spins or orbitals brings, so the crystal may be unstable against one.", "The values with spin–orbit coupling rest on a further run, with no atom moved and the spins started along c. All the others leave it out. In our tests on six compounds, our DFT code and VASP differed by 0.01 eV per atom on average in the coupling's effect on the formation energy. The coupling's change in the states at the Fermi level is from a coarse mesh of k-points, which in our tests left it up to 0.06 per eV per atom off.", "The hull is built from a list of measured and predicted phases of these elements, in the same method. Most of those were relaxed by a learned potential and then loosely by DFT, which in a few left the potential's cell as it was.", "The states at the Fermi level are averaged over about 0.1 eV.", "The formation energy is relative to bcc Ba, rhombohedral Sm, hcp Re and O₂ molecules.", "Sm is calculated as trivalent, with its 4f electrons held in the core, so their moment and levels are left out. Its PAW file is pslibrary's, regenerated with an added f projector that was set by agreement with VASP.", "Holding 4f in the core leaves false steps in formation energy from one lanthanide to the next. In our tests against measurement, and relative to La₂O₃, the sesquioxides in plain r²SCAN are bound too weakly by 0.4 eV for each Pr, 0.25 for Nd and 0.1 for Sm, and too strongly by up to 0.1 for Tb to Er and 0.2 for Tm. Gd's and Lu's, with 4f in the valence, are 0.15 and 0.2 too weak on that scale. The steps are smaller in alloys. The energy above the hull mostly cancels these steps. A frozen 4f shell overstates the lanthanides' contraction.", "Without a U, r²SCAN can turn an insulating oxide or halide with moments into a metal.", "Its values with spin–orbit coupling are our DFT code's without it, plus the changes that VASP finds in r²SCAN, since our DFT code can't add it with our PAW files that hold 4f electrons in the core.", "The magnetic orders were compared without spin–orbit coupling, which is strong on Re, and can change which is lowest.", "r²SCAN can give a metal moments that are too large, or that the real one lacks, and can choose the wrong order."], "caution": "Some of these results are doubtful; see the notes after them.", "values": {"formation_energy_eV_per_atom": -2.865, "energy_above_hull_meV_per_atom": 0, "band_gap_eV": 0.0, "states_at_fermi_level_per_eV_per_atom": 0.4, "unenhanced_sommerfeld_coefficient_mJ_per_K2_per_mol_of_atoms": 0.95, "density_g_per_cm3": 7.7, "volume_Å3_per_atom": 15.26, "magnetic_order_without_4f_moments": "antiferromagnetic", "kind_of_order_is_decided_in_this_method": true, "net_moment_without_4f_moments_μB_per_formula_unit": 0.0, "formation_energy_with_spin_orbit_eV_per_atom": -2.854, "band_gap_with_spin_orbit_eV": 0.0, "states_at_fermi_level_with_spin_orbit_per_eV_per_atom": 0.47, "dimensions_of_bonding": 3, "is_polar": false, "nearest_neighbours_Å": {"Re–O": 1.96, "Sm–O": 2.28, "Ba–O": 3.0}, "neighbours": {"Ba": "12 O at 3.00 Å [BaO₁₂ cuboctahedron]", "Sm": "6 O at 2.28 Å [SmO₆ octahedron]", "Re": "6 O at 1.96 Å [ReO₆ octahedron]", "O": "1 Re at 1.96 Å, 1 Sm at 2.28 Å and 4 Ba at 3.00 Å"}, "shortest_distances_of_other_pairs_Å": {"Ba–Sm": 3.67, "Ba–Re": 3.67}, "lowest_mixture_of_other_formulas": [{"formula": "Ba11Re4O24", "space_group": "I4_1/a", "share_of_atoms": 0.709, "formation_energy_eV_per_atom": -2.668, "structure_is_by_analogy": true}, {"formula": "Sm2O3", "space_group": "Ia-3", "share_of_atoms": 0.216, "formation_energy_eV_per_atom": -3.729, "structure_is_from": "the Materials Project"}, {"formula": "Sm2ReO5", "space_group": "P4/n", "share_of_atoms": 0.054, "formation_energy_eV_per_atom": -3.054, "structure_is_from": "the Materials Project"}, {"formula": "Re", "share_of_atoms": 0.021}], "energy_above_that_mixture_meV_per_atom": -1}, "structure": {"cell": {"a": 8.483}, "sites": [["Ba", "8c", 0.25, 0.25, 0.25], ["Sm", "4a", 0, 0, 0], ["Re", "4b", 0.5, 0.5, 0.5], ["O", "24e", 0.269, 0, 0]], "relaxed_in": "r²SCAN", "before_relaxation": {"source": "a calculated one from the Materials Project", "space_group": "Fm-3m", "cell": {"a": 8.571}, "sites": [["Ba", "8c", 0.25, 0.25, 0.25], ["Sm", "4a", 0, 0, 0], ["Re", "4b", 0.5, 0.5, 0.5], ["O", "24e", 0.2682, 0, 0]]}}, "notes_on_the_results": {"notes": ["Through its 12 O, Ba shares faces with 6 Ba, 4 Sm and 4 Re, and corners with 12 Ba. Through its 6 O, Sm shares faces with 8 Ba, and corners with 6 Re. Through its 6 O, Re shares faces with 8 Ba, and corners with 6 Sm.", "Another structure of this formula, one built by analogy with a form of Ba₂ErReO₆, in space group C2/m, lies 1 meV per atom below the crystal, which counts as a tie, and has nearly the same volume.", "The relaxed crystal is itself among the listed phases, one from the Materials Project, and the Materials Project or the COD lists a sample in its space group.", "The Re ions lie on a symmetry axis and, by a rough count from the net moment, may have their d level partly filled. Uniform strains that split it led to no clearly lower state, but no run started from a Jahn–Teller distortion that alternates from ion to ion. So r²SCAN could have missed a gap that needs such a distortion, or an order of the orbitals or charges."]}, "run_times": {"relaxation_and_ground_state": ["Our DFT code, r²SCAN single point, 11 runs: from 7 s (10 atoms, 6×6×6 k-mesh, light settings) to 24 s (20 atoms, 108 k-points, spin-polarised, light settings) on 4 vCPUs (AMD EPYC), summing to 2.4 min.", "Our DFT code, r²SCAN single point, 6 runs (20 atoms, spin-polarised): from 9 s (294 k-points) to 19 s (320 k-points) on 16 vCPUs (AMD EPYC), summing to 70 s.", "Our DFT code, r²SCAN relaxation, 5 runs (spin-polarised): from 9 s (10 atoms, 7×7×7 k-mesh, 5 steps) to 27 s (20 atoms, 320 k-points, 4 steps) on 16 vCPUs (AMD EPYC), summing to 87 s.", "Our DFT code, r²SCAN single point with band energies (20 atoms, 320 k-points, bands at 98 k-points, spin-polarised): 39 s on 16 vCPUs (AMD EPYC)."]}}